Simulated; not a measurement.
{"subject": "Diffusion of one Al adatom on monolayer 1T-PtS₂", "series": ["Adatoms on monolayer 1T-PtS₂, in which the adatom changes", "Al adatoms on free-standing monolayers, in which the monolayer changes"], "substrate": "The cell has Pt₁₆S₃₂ and one adatom, in 14.09 × 14.09 Å at 60°, and is 18.0 Å high. The sheet is free-standing, with no atom held, and its unstrained r²SCAN+rVV10 lattice constant is 3.523 Å. The clean slab was relaxed in each semilocal method, also from one random shake, which found nothing lower by over 0.02 eV.", "method": {"r²SCAN+rVV10": "Plane-wave PAW in the DFT code, with a cutoff of 570 eV (the middle of a smooth one), 2 × 2 k-points centred on Γ, Gaussian smearing of 0.01 eV extrapolated to zero, and a dipole correction. Spin is collinear, with a free moment. Each site and saddle is converged to 0.03 eV/Å on DFT's own forces, and each saddle's DFT curvature along its path is negative or nearly zero, unless a doubt says otherwise. Forces had an SCF tolerance of 1e-6 eV an atom, which is looser than the default. Each energy had the default, and the program's search for lower electronic states.", "rev-vdW-DF2": "Converged in the same way at its own lattice constant (+0.8%), with a cutoff of 420 eV. r²SCAN+rVV10's points didn't give its barriers, so it had a search of its own, from those paths.", "PBEsol": "Converged in the same way at its own lattice constant (+0.3%), with a cutoff of 420 eV. Its points began at r²SCAN+rVV10's, and it had no search of its own for other sites or paths.", "HSE06+D3(BJ)": "Single points on r²SCAN+rVV10's structures, at 420 eV, with the search for lower electronic states. D3 has its published weights, under which its coefficients can jump along a path, so the barriers are HSE06's without it. Only each route's highest saddle was repeated.", "search": "The learned potential PET-MAD-S v1.6.0, corrected to this case's 89 r²SCAN+rVV10 points, proposed the structures. From 8 unlike places it found 6 sites and traced 8 paths between sites. Exchange with the surface's atoms isn't covered. Every energy here is DFT's, but which sites a saddle joins, and the stability of each point in other directions, rest on that corrected potential.", "left_out": "The energies have no zero-point or thermal part, and no spin–orbit coupling. The cell is neutral, and the surface has no defects but those named."}, "known_errors": ["Against 87 measured barriers on flat faces, mostly of metals, r²SCAN+rVV10's median error is 26% (0.08 eV), more often too high than too low, which misses our mark of 20%. Between cases that share an adatom or a substrate and differ by over 0.1 eV, it has the right order in 169 of 186 pairs, with a mean error of 47% of the mean difference. The measurements have errors too, and those of different laboratories sometimes differ severalfold. Only 9 of them aren't on metals (Ge(001), Si(001), TiO2(110), graphene), and there the median error is 31% (0.09 eV), or 26% in PBEsol.", "Against 26 measured adsorption energies of metal atoms, nearly all on metals, r²SCAN+rVV10's median error is 26% (0.53 eV; always guessing the measured median gives 15%), and it binds too strongly in 21. That misses our mark of 10%.", "A harder search from other starts, begun on another potential, was made for 10 random cases of this sort. It changed 1 of 8 barriers by over 0.03 eV (+0.03 eV), and 1 more had a value in only one of the searches. Rearranged structures are only met by chance, and it met one over 0.1 eV below the usual search's lowest in none of those cases. In one its lowest site was 0.4 eV (15%) higher.", "In 5 random cases on sheets, a wider cell changed barriers by a mean of 0.01 eV (2% of their mean size) and at most 0.02 eV, and adsorption energies by a mean of 0.03 eV (1% of their mean size) and at most 0.08 eV. In 1 case the larger cell gave no barrier."], "meanings": "An adsorption energy is from the clean slab and the free atom, and is negative where the atom binds. A barrier for hopping is the highest saddle on the lowest route that was found from the adatom's lowest site to a copy of it, less that site's energy. A structure counts as rearranged, and not as a site, if an atom of the slab has left its place, or if the adatom lies over 2 Å below where it would touch the slab from above (by covalent radii).", "doubts": ["Some of these results are doubtful; see the notes after them."], "energies_eV": {"barrier for hopping, in the easiest direction": {"r²SCAN+rVV10": 0.542, "PBEsol": 0.393, "HSE06": 0.634}, "adsorption energy": {"r²SCAN+rVV10": -2.38, "rev-vdW-DF2": -2.104, "PBEsol": -2.4, "HSE06+D3(BJ)": -2.555}, "adsorption energy in the rearranged structure": {"r²SCAN+rVV10": -4.608}}, "not_found": ["The barrier for hopping in the easiest direction isn't given in rev-vdW-DF2, as rev-vdW-DF2's lowest route has its top on a detour to a site that is about as low, from which the atom moves on over about 0.21 eV on the corrected potential. That route's top lies 0.32 eV above the site."], "agreement_between_methods": ["The barrier for hopping spans 0.241 eV among these 3 methods, or 46% of their mean size.", "The adsorption energy spans 0.451 eV among these 4 methods, or 19% of their mean size.", "They agree on the sign of each energy that more than one of them gives."], "routes_in_r²SCAN+rVV10": {"barrier for hopping, in the easiest direction": "Routes of this height span the whole plane. On the corrected potential one of them has 4 moves, of 1.3, 2.1, 2.0 and 1.3 Å, and advances by (1.8, -3.0) Å."}, "sites_and_saddles_in_r²SCAN+rVV10": {"lowest site": {"nearest_neighbours_A": "1 S at 2.19, 1 S at 2.27, 1 S at 2.33, 1 Pt at 2.35, 1 Pt at 2.65", "height_over_the_clean_slab's_outermost_atom_A": 0.38, "most_displaced_atom_of_the_slab": "S, by 1.02 Å, with its neighbours 1 Al at 2.19, 1 Pt at 2.41, 1 Pt at 2.50 Å", "adatom's_Bader_charge_e": 2.29, "adatom's_Hirshfeld_moment_muB": 0.03, "cell's_moment_muB": 1.0, "highest_filled_and_lowest_empty_level_at_the_sampled_k_points_from_the_vacuum_eV": {"r²SCAN+rVV10": [-5.52, -4.96], "HSE06+D3(BJ)": [-5.88, -4.7]}, "atoms_around_the_adatom_A": "Al 0.00 0.00 0.00; S -2.16 -0.14 0.29; S 0.34 2.24 0.07; S 2.26 -0.52 -0.27; Pt 0.48 -1.56 -1.69; Pt -1.57 1.63 -1.37; S 0.23 0.57 -2.67; Pt 2.09 1.57 -1.51; S 0.44 -3.55 -0.47; Pt -3.26 -1.41 -1.44; S -1.45 -2.35 -2.69"}, "saddle of the hop": {"energy_over_the_lowest_site_eV": 0.542, "place": "0.5 Å from the site above a chalcogen of the lower plane", "nearest_neighbours_A": "1 S at 2.55, 1 S at 2.59", "height_over_the_clean_slab's_outermost_atom_A": 1.91, "most_displaced_atom_of_the_slab": "S, by 0.10 Å", "adatom's_Bader_charge_e": 0.89, "adatom's_Hirshfeld_moment_muB": 0.1, "cell's_moment_muB": 0.5, "highest_filled_and_lowest_empty_level_at_the_sampled_k_points_from_the_vacuum_eV": {"HSE06+D3(BJ)": [-4.65, -4.36]}, "adatom's_rough_share_of_the_motion_along_the_path": 0.97, "atoms_around_the_adatom_A": "Al 0.00 0.00 0.00; S 1.24 -1.25 -1.84; S -0.46 1.74 -1.87; S -2.20 -1.27 -1.88; Pt 1.31 0.76 -3.14; Pt -0.46 -2.30 -3.14; Pt -2.22 0.75 -3.14; S 3.08 1.77 -1.89"}, "other site 1": {"energy_over_the_lowest_site_eV": 0.345, "place": "the site above Pt", "nearest_neighbours_A": "3 S at 2.59, 1 Pt at 2.93", "height_over_the_clean_slab's_outermost_atom_A": 1.67, "most_displaced_atom_of_the_slab": "S, by 0.06 Å", "adatom's_Bader_charge_e": 1.04, "adatom's_Hirshfeld_moment_muB": 0.0, "atoms_around_the_adatom_A": "Al 0.00 0.00 0.00; S 0.00 -2.02 -1.61; S 1.75 1.01 -1.61; S -1.75 1.01 -1.61; Pt 0.00 0.00 -2.93; S 0.00 4.09 -1.67; S -3.54 -2.04 -1.67; S 3.54 -2.04 -1.67"}, "rearranged structure": {"energy_over_the_lowest_site_eV": -2.228, "nearest_neighbours_A": "1 S at 2.26, 2 S at 2.27, 1 Pt at 2.36", "height_over_the_clean_slab's_outermost_atom_A": -0.45, "most_displaced_atom_of_the_slab": "Pt, by 1.56 Å, with its neighbours 2 S at 2.27, 1 S at 2.33, 1 Al at 2.36 Å", "adatom's_Bader_charge_e": 2.33, "adatom's_Hirshfeld_moment_muB": 0.0, "cell's_moment_muB": 1.0, "highest_filled_and_lowest_empty_level_at_the_sampled_k_points_from_the_vacuum_eV": {"r²SCAN+rVV10": [-5.83, -5.3]}, "atoms_around_the_adatom_A": "Al 0.00 0.00 0.00; S -1.88 1.09 0.61; S -0.01 -2.18 0.63; S 1.88 1.10 0.63; Pt -0.16 0.09 -2.35; S 1.86 -1.07 -2.15; S 0.10 2.35 -2.24; S -1.98 -1.26 -2.24; Pt -1.72 3.05 -0.79; Pt -3.50 -0.04 -0.79; Pt 1.75 -3.04 -0.77; Pt 3.51 0.00 -0.77; Pt -1.77 -3.09 -0.74; Pt 1.79 3.08 -0.74; S 3.52 -2.03 0.46; S 0.01 4.08 0.48; S -3.53 -2.05 0.48"}}, "in_the_other_searches": {"rev-vdW-DF2": {"lowest site": {"nearest_neighbours_A": "1 S at 2.21, 1 S at 2.30, 1 Pt at 2.37, 1 S at 2.39, 1 Pt at 2.67", "size_of_the_adatom's_moment_muB": 0.03}, "saddle of the easiest hop": {"nearest_neighbours_A": "1 S at 2.25, 1 S at 2.35, 1 S at 2.44, 1 Pt at 2.70, 1 Pt at 2.89", "size_of_the_adatom's_moment_muB": 0.05}}}, "clean_surface": {"band_edges_on_a_Γ_centred_3x3_mesh_from_the_vacuum_eV": {"r²SCAN+rVV10": [-6.68, -4.6], "HSE06+D3(BJ)": [-7.04, -4.33]}, "the_same_at_the_k_points_of_the_adatom's_runs,_which_can_miss_the_edges": {"r²SCAN+rVV10": [-6.68, -4.6], "HSE06+D3(BJ)": [-7.08, -4.33]}}, "free_atom": {"moment_muB": {"r²SCAN+rVV10": 1.0, "rev-vdW-DF2": 1.0, "PBEsol": 1.0, "HSE06+D3(BJ)": 1.0}}, "notes_on_the_results": {"doubts": ["The search met a structure in which the atom has gone beneath the surface, or displaced or reacted with its atoms, and which is 2.23 eV lower in r²SCAN+rVV10 and 2.06 eV lower in rev-vdW-DF2. So any barriers are those of a metastable adatom, and the barrier to that structure, which wasn't calculated, may be lower.", "In r²SCAN+rVV10 and rev-vdW-DF2 a path between sites that is lower than the hop leads down into a rearranged structure, on the corrected potential. It wasn't counted as a hop, so the atom may well sink or react before it hops, and no rates are given.", "In r²SCAN+rVV10 the saddle of the hop and other site 1 have partly filled or nearly touching levels, so the energy and moment there may depend on the cell and the k-mesh, and no polaron was sought.", "For the saddle of the hop, the program warned in rev-vdW-DF2 of changed solution branch."]}, "run_times": ["r²SCAN+rVV10 scan of a sheet's lattice constant in the DFT code (3 atoms): 19 s on 8 vCPUs (AMD EPYC).", "r²SCAN+rVV10 relaxation of a clean slab (48 atoms): 124 s on 16 vCPUs (AMD EPYC).", "search for sites and paths on the learned potential PET-MAD-S v1.6.0 (49 atoms): 41 s on 8 vCPUs (AMD EPYC).", "r²SCAN+rVV10 single points that steer the search in the DFT code, 7 runs (49 atoms): 9 to 12 s each on one H100.", "search for sites and paths on the learned potential PET-MAD-S v1.6.0, corrected to the DFT points so far, 9 runs (49 atoms): 100 to 8,715 s each on 8 vCPUs (AMD EPYC, Intel Xeon).", "r²SCAN+rVV10 points that settle a minimum, and its search for lower states, in the DFT code, 4 runs (49 atoms): 50 to 81 s each on one H100.", "r²SCAN+rVV10 points that settle a saddle, and its search for lower states, in the DFT code, 4 runs (49 atoms): 107 to 201 s each on one H100.", "r²SCAN+rVV10 single point of a clean slab, with the search for lower states, in the DFT code (48 atoms): 245 s on 16 vCPUs (AMD EPYC 9755).", "r²SCAN+rVV10 states of a free atom in the DFT code (1 atoms): 332 s on 8 vCPUs (AMD EPYC).", "r²SCAN+rVV10 single point of a clean slab, for its band edges, in the DFT code (48 atoms): 8 s on one H100.", "r²SCAN+rVV10 single points for the adatom's vibrations in the DFT code, 2 runs (49 atoms): 26 to 33 s each on one H100.", "rev-vdW-DF2 scan of a sheet's lattice constant in the DFT code (3 atoms): 51 s on 8 vCPUs (Intel Xeon).", "rev-vdW-DF2 relaxation of a clean slab, 2 runs (48 atoms): 15 to 245 s each on 16 vCPUs (Intel Xeon).", "rev-vdW-DF2 single point of a clean slab, with the search for lower states, in the DFT code (48 atoms): 75 s on 16 vCPUs (AMD EPYC 9755).", "rev-vdW-DF2 states of a free atom in the DFT code (1 atoms): 147 s on 8 vCPUs (AMD EPYC).", "rev-vdW-DF2 points that settle a minimum, and its search for lower states, in the DFT code, 5 runs (49 atoms): 36 to 54 s each on one H100.", "rev-vdW-DF2 points that settle a saddle, and its search for lower states, in the DFT code, 5 runs (49 atoms): 72 to 127 s each on one H100.", "rev-vdW-DF2 single points that steer the search in the DFT code, 6 runs (49 atoms): 10 to 16 s each on one H100.", "search for sites and paths on the learned potential PET-MAD-S v1.6.0, corrected to the DFT points so far (49 atoms): 3,332 s on 16 vCPUs (AMD EPYC).", "PBEsol scan of a sheet's lattice constant in the DFT code (3 atoms): 34 s on 8 vCPUs (Intel Xeon).", "PBEsol relaxation of a clean slab, 2 runs (48 atoms): 13 to 53 s each on 16 vCPUs (AMD EPYC, Intel Xeon).", "PBEsol single point of a clean slab, with the search for lower states, in the DFT code (48 atoms): 61 s on 16 vCPUs (AMD EPYC 9755).", "PBEsol states of a free atom in the DFT code (1 atoms): 65 s on 8 vCPUs (AMD EPYC).", "PBEsol points that settle a minimum, and its search for lower states, in the DFT code (49 atoms): 41 s on one H100.", "PBEsol points that settle a saddle, and its search for lower states, in the DFT code, 2 runs (49 atoms): 60 to 63 s each on one H100.", "HSE06+D3(BJ) single point of a clean slab, with the search for lower states, in the DFT code (48 atoms): 33 s on one H100.", "HSE06+D3(BJ) states of a free atom in the DFT code (1 atoms): 56 s on 8 vCPUs (AMD EPYC).", "HSE06+D3(BJ) single point of a clean slab, for its band edges, in the DFT code (48 atoms): 9 s on one H100.", "HSE06+D3(BJ) single points, with the search for lower states, in the DFT code (49 atoms): 59 s on one H100."]}